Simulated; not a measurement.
{"formula": "ScSn", "space_group": "I4_1/amd", "property": "Mössbauer parameters", "of": {"nucleus": "119Sn"}, "method": {"name": "r²SCAN", "program": "dft", "known_error": "In our tests its isomer shifts missed 27 measured ones by 0.12 mm/s on average, and its splittings were typically a quarter off, and too large for tin(II)."}, "notes": ["The parameters are for atoms at rest. Velocities are for the γ ray of 23.87 keV. The splitting has the sign of eQVzz, for the excited level's tabulated quadrupole moment Q of −132 mb (Stone, IAEA, INDC(NDS)-0833, 2021).", "The isomer shift is against CaSnO₃ or SnO₂, from the density at the nucleus by a straight line that is fitted to the measured shifts of 27 sites. How well it ranks similar crystals hasn't been tested.", "Spin–orbit coupling is left out, which can move the gradients at and beside Sn. In our tests it moved some heavy elements' by next to nothing, and Bi's in Bi₂Se₃ by over half."], "caution": "The crystal's structure or ground state is in some doubt; see the notes after the results.", "values": {"sites": {"Sn": {"isomer_shift_mm_per_s": 1.96, "quadrupole_splitting_mm_per_s": -1.92, "Vzz_1e21_V_per_m2": 23.2, "asymmetry": 0, "Vzz_axis": "along c"}}}, "structure": {"origin_choice": 2, "cell": {"a": 4.219, "c": 10.188}, "sites": [["Sc", "4a", 0, 0.75, 0.125], ["Sn", "4b", 0, 0.25, 0.375]], "relaxed_in": "r²SCAN", "starting_structure": "a guess, made by putting other elements into another crystal's structure, and relaxing or resizing it with learned potentials"}, "ground_state": {"method": "r²SCAN", "program": "dft", "energy_above_hull_meV_per_atom": 0, "magnetic_order": "none"}, "notes_on_the_results": {"notes": ["By Löwdin's projections, Sn's valence shell holds 1.46 s and 3.10 p electrons, of which the p orbital along the axis of Vzz holds 0.84 electrons, and the two across it 1.13 each on average. These counts move charge from anions to cations, so they compare only between sites with like neighbours, and to about 0.03 electron. In our tests such counts followed large changes of a gradient, but not always those of about 10%. In a few test crystals an s electron was worth about +3.6 mm/s of shift, and a p electron −0.4.", "The remaining notes are on the crystal's structure and ground state.", "Learned potentials relaxed some other structures of this formula and put them higher, and DFT didn't calculate them, so one may still be lower."]}, "run_times": {"this_property": ["r²SCAN single point with electric field gradients (4 atoms, 11,979 k-points): 14 s on 16 vCPUs (AMD EPYC).", "r²SCAN single point with electric field gradients (4 atoms, 4,608 k-points): 32 s on 4 vCPUs (AMD EPYC).", "r²SCAN single point (4 atoms, 2,304 k-points): 28 s on 4 vCPUs (AMD EPYC).", "Together these used 7.7 vCPU-minutes."]}}